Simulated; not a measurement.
{"formula": "Bi4Si3O12", "space_group": "I-43d", "property": "core-level shift in X-ray photoemission", "of": {"line": "O 1s", "reference": "IrO₂, in space group 136"}, "method": {"name": "r²SCAN without spin–orbit coupling, with a core electron taken out of one atom in a supercell of 38 atoms, and the valence electrons relaxed (ΔSCF). Our own script subtracts the reference crystal's result", "program": "VASP 6.6.1, with our DFT code and pydefect 0.10.1 for a charged supercell's images", "known_error": "In our tests on 16 lines of oxides with a gap, 11 shifts were 0.4 to 1.5 eV above the measured ones, by 1.1 on average, and the others, which were Ti's and those of the narrow-gap Bi₂O₂Se, were up to 0.8 below them."}, "notes": ["The hole leaves the supercell charged. The screening part includes a correction of +0.65 eV for its periodic images, with the electrons' permittivity of 3.9 that our DFT code gives in r²SCAN.", "Counted from the valence band's top, as the known error's measurements of such crystals are too, a shift tells as much of that top as of the atom's charge. Counted from the Fermi level, as most spectra are, the line would lie higher by up to that top's real distance from the conduction band. The top is r²SCAN's, whose error differs between kinds of state, so a small shift between two crystals with unlike tops may be the functional's.", "A positive shift is a higher binding energy than the reference's. The initial-state part is from the level's depth in the ground state, and the screening part is positive where the hole is screened less well than in the reference. Satellites, vibrations and surfaces are left out.", "The level's depth is from the crystal's own cell, and the screening part from two runs of the supercell with the same settings, with the hole and without. There the hole's atom is a species of its own, and the others may have softer PAW files.", "The reference was calculated at its measured structure.", "The remaining notes are on the crystal's structure and ground state.", "With spin–orbit coupling a gap in r²SCAN is usually too narrow, so it needn't be nearer the real one than the gap without."], "caution": "The crystal's structure or ground state is in some doubt; see the notes after the results.", "values": {"binding_energy_from_the_valence_band_top_eV": 528.7, "binding_energy_shift_eV": -1.3, "initial_state_part_eV": -3.19, "screening_part_eV": 1.89, "counted_from": "the valence band's top", "reference_counted_from": "the Fermi level"}, "structure": {"cell": {"a": 10.312}, "sites": [["Bi", "16c", 0.0839, 0.0839, 0.0839], ["Si", "12a", 0.375, 0, 0.25], ["O", "48e", 0.0379, 0.1178, 0.6904]], "relaxed_in": "r²SCAN", "starting_structure": "a measured one from the Crystallography Open Database"}, "ground_state": {"method": "r²SCAN", "program": "our DFT code", "energy_above_hull_meV_per_atom": 0, "magnetic_order": "none"}, "notes_on_the_results": {"notes": ["The remaining notes are on the crystal's structure and ground state.", "The ground state's band edges weren't searched for again with spin–orbit coupling, so its gap with that may be too wide.", "Without spin–orbit coupling, a wide gap in r²SCAN of an oxide of Bi is typically within about 10% of the measured edge of absorption."]}, "run_times": {"this_property": ["Our DFT code, r²SCAN DFPT permittivity and Born charges with their ground state (38 atoms, 3×3×3 k-mesh, 3×3×3 k-mesh for the density and further k-points of its own for the field's response): 31 s on 16 vCPUs (AMD EPYC).", "pydefect, image-charge correction: 1 s on 4 vCPUs (AMD EPYC).", "Its runs, timed or not, include those on its reference."]}}